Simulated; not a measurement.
{"formula": "Rb3Pa2S5Cl2", "space_group": "I4/mmm", "property": "magnetic ground state among collinear orders", "method": {"name": "r²SCAN+rVV10", "program": "dft", "known_error": "On compounds of Ce, Yb and the actinides in our tests, it told rightly whether a magnet has a net moment or is an antiferromagnet in 29 of 41, and gave moments to 30 of 43 that have no magnetic order. Its competing phases and elements may have used any of our builds. Put on one zero, their energies agreed within 0.13 meV per atom in nine of ten, but about one magnetic run in fifty ended in another state."}, "notes": ["The moments are spins alone, and a site's is that within a sphere whose radius is about 0.4 of its atom's shortest bond.", "The values with spin–orbit coupling rest on a further run, with no atom moved and the spins started along c. All the others leave it out.", "Few compounds of Pa have been made, so a missing competing phase is likelier than usual.", "A partly filled 5f shell has several states in r²SCAN, and a calculation can end in one that is up to 0.1 eV per atom above the lowest, with another gap and another ranking of the magnetic orders.", "The moments on protactinium are the spins alone, without the orbital moment, which opposes the spin and is usually as large or larger. The real moments on protactinium, and their order, may be quite different, or they may vanish.", "r²SCAN puts the filled 5f levels of protactinium too high and the empty ones too low, which can close a gap.", "r²SCAN+rVV10 can give a metal moments that are too large, or that the real one lacks, and can choose the wrong order."], "caution": "Some of these results are doubtful; see the notes after them.", "values": {"magnetic_order": "antiferromagnetic", "kind_of_order_is_decided_in_this_method": true, "net_moment_μB_per_formula_unit": 0.0, "site_moments_μB": {"Pa": [0.49, -0.49]}, "with_spin_orbit": {"sizes_of_spin_moments_μB": {"Pa": 0.38}}, "without_it_on_the_same_k_points": {"sizes_of_spin_moments_μB": {"Pa": 0.49}}, "list_of_orders_from_another_structure_or_filling": [{"order": "the ground state's order (spins opposed in all of the Pa–Pa pairs at 5.21 Å, half at 5.27 Å and half at 9.11 Å)", "energy_meV_per_magnetic_atom": -56}, {"order": "spins opposed in all of the Pa–Pa pairs at 5.21 Å, none at 5.27 Å and none at 9.11 Å", "energy_meV_per_magnetic_atom": -39}, {"order": "spins opposed in all of the Pa–Pa pairs at 5.21 Å, none at 5.27 Å and all at 9.11 Å", "energy_meV_per_magnetic_atom": -39}, {"order": "spins opposed in none of the Pa–Pa pairs at 5.21 Å, half at 5.27 Å and half at 9.11 Å", "energy_meV_per_magnetic_atom": -34}, {"order": "parallel spins", "energy_meV_per_magnetic_atom": 0}, {"order": "spins opposed in all of the Pa–Pa pairs at 5.21 Å, all at 5.27 Å and half at 9.11 Å", "energy_meV_per_magnetic_atom": 12.9}]}, "structure": {"cell": {"a": 5.281, "c": 27.049}, "sites": [["Rb", "2a", 0, 0, 0], ["Rb", "4e", 0, 0, 0.1809], ["Pa", "4e", 0, 0, 0.4032], ["S", "2b", 0, 0, 0.5], ["S", "8g", 0, 0.5, 0.0999], ["Cl", "4e", 0, 0, 0.3014]], "relaxed_in": "r²SCAN+rVV10", "starting_structure": "a calculated one from the Alexandria database"}, "ground_state": {"method": "r²SCAN+rVV10", "program": "dft", "energy_above_hull_meV_per_atom": 64}, "notes_on_the_results": {"notes": ["By their coarse meshes of k-points, the list's energies can be several meV off.", "Spins are opposed in all of the Pa–Pa pairs at 5.24 Å and in half at 5.28 Å. The spins form (101) layers 1.0 to 4.2 Å apart, two up and two down. The pairs that S bridges at over 140° are Pa–S–Pa at 5.24 Å (180°), all opposed; and Pa–S–Pa at 5.28 Å (176°), half opposed.", "This is the lowest state found from 11 collinear starts. The list's distances and energies, per Pa, are from rougher runs with fewer k-points, on the structure to which parallel spins first relaxed. With the two compared states relaxed and with the full k-points, this state lies 22 meV per Pa below parallel spins. The list leaves out further states, from −24 up.", "Parallel spins gain 36 meV per Pa on leaving the crystal's symmetry, under which the electrons share a degenerate level's orbitals equally. That comes from filling some of those orbitals rather than others, together with the distortion, and mostly from the filling if the atoms hardly move. The comparison of the orders allows for it.", "Spin–orbit coupling, which the search of orders leaves out, splits an f shell's levels by itself, so the real crystal may gain nothing by distorting.", "The list is from before parallel spins gained 36 meV per Pa, so its differences hold much of that gain, and aren't couplings of the spins."]}}